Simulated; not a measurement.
{"material": "In(101) on B-ended ZrB₂(0001) (aluminium diboride structure)", "family": "metal films on borides", "design": {"metal": "In(101)", "substrate": "ZrB2(0001):B"}, "interface": "In(101) on B-ended ZrB₂(0001) (aluminium diboride structure)", "metal_structure": "body-centred tetragonal", "model": "A clean film on a clean face, at 0 K. It is strained to a common cell with at least six of its atoms to a layer, and never to a smaller one or a multiple of that, even where the two lattices match, so it usually meets the face at many different sites. The work of adhesion is the work to part them, or twice the metal's surface energy if that is less. The contact angle follows from it by the Young–Dupré equation.", "method": "r²SCAN+rVV10 with PAW at 450 eV, in the DFT code. The learned potential PET-MAD searched for the face's reconstruction and the film's placing, and DFT relaxed the lowest that it found, with the ceramic's lower half held and the film's outer layers rigid. There is no dipole correction. Each material's crystal and surface energy, and an insulator's band edges, were calculated once beforehand, and aren't among this design's timed runs.", "check_against_measurements": {"summary": "The work of adhesion was compared with published wetting, mostly read at second hand (Samsonov 1973, Passerone 2006 and 2007, and others). Nearly all is of liquid drops, whose works were divided by 0.78, the median ratio of the liquids' measured tensions to the calculated surface energies. On 18 pairs, changes were 1.21 J/m² off, against 1.36 for predicting none. All 18 were calculated to wet fully, though 13 were measured at over 90°, perhaps on oxidised faces. Each value is then twice the metal's surface energy, whatever the substrate. With one disputed pair, Cu on TiB₂, the method is no better than predicting no change. The height is unchecked. Those pairs are all on TiB₂, ZrB₂ and HfB₂, so the other borides are unchecked, as are films of Sb, Bi and compounds.", "properties": {"work of adhesion": {"bar": "missed, with an error in a change of 1.21 J/m² where at most 0.45 was allowed, and 55% of signs right where 80% were needed", "least_change_taken_as_resolved": "1.3 J/m²"}}}, "work_of_adhesion_J_per_m2": 1.03, "work_to_part_J_per_m2": 2.53, "work_to_part_before_sides_relax_J_per_m2": 2.71, "work_to_part_by_PET_MAD_J_per_m2": 1.57, "given_back_as_sides_relax_J_per_m2": {"film": 0.1, "ceramic": 0.08}, "contact_angle_degrees": 0, "metal_surface_energy_J_per_m2": 0.52, "ceramic_surface_energy_mean_of_both_faces_J_per_m2": 4.35, "first_layer_above_highest_ceramic_atom_angstrom": 2.22, "first_layer_to_nearest_ceramic_atom": {"In–B": {"least_angstrom": 2.37, "mean_angstrom": 2.44, "film_atoms": 8, "film_atoms_near_the_least": 8, "near_means_within_angstrom": 0.35}, "In–Zr": {"least_angstrom": 3.64, "mean_angstrom": 4.13, "film_atoms": 8, "film_atoms_near_the_least": 2, "near_means_within_angstrom": 0.35}}, "in_the_top_angstrom_of_a_cell_of_the_bare_face": "2 B", "area_angstrom2": 78.0, "film_principal_strains": [0.0579, -0.0294], "angle_as_laid_between_film_shortest_in_plane_bond_and_face_shortest_repeat_degrees": 19.1, "k_mesh": [3, 3, 1], "structure_relaxed_by_PET_MAD": {"cell_angstrom": [[6.328, 5.48, 0.0], [-4.746, 8.22, 0.0], [0.0, 0.0, 30.14]], "elements": ["B", "B", "B", "B", "B", "B", "B", "B", "B", "B", "B", "B", "B", "B", "B", "B", "B", "B", "Zr", "Zr", "Zr", "Zr", "Zr", "Zr", "Zr", "Zr", "Zr", "B", "B", "B", "B", "B", "B", "B", "B", "B", "B", "B", "B", "B", "B", "B", "B", "B", "B", "Zr", "Zr", "Zr", "Zr", "Zr", "Zr", "Zr", "Zr", "Zr", "B", "B", "B", "B", "B", "B", "B", "B", "B", "B", "B", "B", "B", "B", "B", "B", "B", "B", "Zr", "Zr", "Zr", "Zr", "Zr", "Zr", "Zr", "Zr", "Zr", "In", "In", "In", "In", "In", "In", "In", "In", "In", "In", "In", "In", "In", "In", "In", "In", "In", "In", "In", "In", "In", "In", "In", "In", "In", "In", "In", "In", "In", "In", "In", "In"], "positions_angstrom": [[3.175, 9.135, 14.269], [-1.587, 6.39, 14.262], [0.009, 9.139, 14.262], [4.745, 6.393, 14.259], [0.008, 3.658, 14.243], [1.584, 6.384, 14.253], [1.585, 11.87, 14.237], [-3.162, 9.142, 14.236], [3.162, 3.647, 14.241], [-1.582, 4.563, 14.231], [0.002, 7.306, 14.264], [1.593, 10.055, 14.25], [0.005, 1.828, 14.267], [1.58, 4.568, 14.258], [3.17, 7.313, 14.253], [-3.17, 7.302, 14.233], [-1.581, 10.057, 14.246], [4.743, 4.561, 14.254], [-3.17, 5.48, 12.513], [-1.584, 8.219, 12.492], [0.003, 10.96, 12.525], [-1.572, 2.742, 12.524], [-0.008, 5.481, 12.522], [1.584, 8.218, 12.54], [-4.743, 8.227, 12.496], [1.589, 2.745, 12.514], [3.166, 5.485, 12.535], [3.164, 9.133, 10.736], [-1.58, 6.392, 10.73], [0.004, 9.134, 10.732], [4.744, 6.395, 10.732], [0.001, 3.656, 10.733], [1.585, 6.395, 10.736], [1.581, 11.873, 10.73], [-3.163, 9.137, 10.727], [3.166, 3.656, 10.734], [-1.581, 4.565, 10.732], [0.004, 7.307, 10.733], [1.583, 10.044, 10.734], [-0.0, 1.829, 10.73], [1.584, 4.569, 10.735], [3.163, 7.307, 10.737], [-3.164, 7.305, 10.727], [-1.579, 10.049, 10.73], [4.745, 4.567, 10.733], [-3.164, 5.48, 8.962], [-1.582, 8.22, 8.962], [0.0, 10.96, 8.962], [-1.582, 2.74, 8.962], [0.0, 5.48, 8.962], [1.582, 8.22, 8.962], [0.0, 0.0, 8.962], [1.582, 2.74, 8.962], [3.164, 5.48, 8.962], [3.164, 9.134, 7.189], [-1.582, 6.394, 7.189], [0.0, 9.134, 7.189], [4.746, 6.394, 7.189], [0.0, 3.654, 7.189], [1.582, 6.394, 7.189], [1.582, 11.874, 7.189], [-3.164, 9.134, 7.189], [3.164, 3.654, 7.189], [-1.583, 4.566, 7.189], [-0.001, 7.306, 7.189], [1.581, 10.047, 7.189], [-0.001, 1.826, 7.189], [1.581, 4.566, 7.189], [3.163, 7.307, 7.189], [-3.165, 7.307, 7.189], [-1.583, 10.047, 7.189], [4.745, 4.566, 7.189], [3.164, 10.96, 5.5], [-1.582, 8.22, 5.5], [-0.0, 10.96, 5.5], [4.746, 8.22, 5.5], [-0.0, 5.48, 5.5], [1.582, 8.22, 5.5], [6.328, 5.48, 5.5], [1.582, 2.74, 5.5], [3.164, 5.48, 5.5], [4.302, 10.626, 16.559], [4.769, 13.849, 16.118], [1.915, 16.706, 16.591], [7.62, 15.45, 16.594], [4.894, 17.515, 16.58], [2.524, 19.916, 16.572], [1.516, 13.498, 16.17], [5.308, 21.151, 16.583], [2.058, 12.052, 19.031], [2.471, 15.373, 19.285], [-0.21, 17.764, 19.422], [5.48, 16.353, 19.299], [2.788, 18.784, 19.407], [4.948, 13.049, 19.089], [5.824, 19.746, 19.274], [3.187, 22.125, 19.238], [2.617, 10.181, 21.941], [3.013, 13.606, 21.941], [0.442, 16.004, 21.941], [5.979, 14.634, 21.941], [3.408, 17.032, 21.941], [0.837, 19.429, 21.941], [6.374, 18.059, 21.941], [3.804, 20.456, 21.941], [3.667, 11.854, 24.64], [4.063, 15.279, 24.64], [1.492, 17.677, 24.64], [7.029, 16.307, 24.64], [4.458, 18.704, 24.64], [1.888, 21.102, 24.64], [1.096, 14.252, 24.64], [4.854, 22.129, 24.64]]}, "structure_relaxed_by_DFT": {"cell_angstrom": [[6.328, 5.48, 0.0], [-4.746, 8.22, 0.0], [0.0, 0.0, 30.14]], "elements": ["B", "B", "B", "B", "B", "B", "B", "B", "B", "B", "B", "B", "B", "B", "B", "B", "B", "B", "Zr", "Zr", "Zr", "Zr", "Zr", "Zr", "Zr", "Zr", "Zr", "B", "B", "B", "B", "B", "B", "B", "B", "B", "B", "B", "B", "B", "B", "B", "B", "B", "B", "Zr", "Zr", "Zr", "Zr", "Zr", "Zr", "Zr", "Zr", "Zr", "B", "B", "B", "B", "B", "B", "B", "B", "B", "B", "B", "B", "B", "B", "B", "B", "B", "B", "Zr", "Zr", "Zr", "Zr", "Zr", "Zr", "Zr", "Zr", "Zr", "In", "In", "In", "In", "In", "In", "In", "In", "In", "In", "In", "In", "In", "In", "In", "In", "In", "In", "In", "In", "In", "In", "In", "In", "In", "In", "In", "In", "In", "In", "In", "In"], "positions_angstrom": [[3.173, 9.134, 14.252], [-1.59, 6.391, 14.248], [0.006, 9.136, 14.249], [4.744, 6.39, 14.242], [0.004, 3.657, 14.23], [1.581, 6.384, 14.234], [1.582, 11.868, 14.232], [-3.165, 9.142, 14.229], [3.157, 3.65, 14.231], [-1.588, 4.56, 14.216], [-0.001, 7.306, 14.25], [1.59, 10.048, 14.241], [0.002, 1.824, 14.248], [1.576, 4.567, 14.242], [3.17, 7.31, 14.238], [-3.17, 7.299, 14.231], [-1.586, 10.054, 14.234], [4.74, 4.562, 14.243], [-3.172, 5.48, 12.51], [-1.587, 8.219, 12.49], [-0.0, 10.959, 12.524], [-1.575, 2.739, 12.518], [-0.01, 5.482, 12.517], [1.581, 8.216, 12.532], [-4.743, 8.223, 12.496], [1.586, 2.741, 12.51], [3.164, 5.482, 12.524], [3.163, 9.133, 10.737], [-1.582, 6.392, 10.731], [0.002, 9.134, 10.735], [4.744, 6.394, 10.734], [-0.0, 3.655, 10.734], [1.583, 6.394, 10.736], [1.58, 11.872, 10.731], [-3.164, 9.135, 10.73], [3.164, 3.654, 10.734], [-1.583, 4.565, 10.732], [0.002, 7.306, 10.734], [1.581, 10.045, 10.734], [-0.002, 1.828, 10.731], [1.582, 4.568, 10.736], [3.162, 7.307, 10.736], [-3.166, 7.305, 10.73], [-1.581, 10.048, 10.731], [4.744, 4.566, 10.735], [-3.164, 5.48, 8.962], [-1.582, 8.22, 8.962], [0.0, 10.96, 8.962], [-1.582, 2.74, 8.962], [0.0, 5.48, 8.962], [1.582, 8.22, 8.962], [0.0, 0.0, 8.962], [1.582, 2.74, 8.962], [3.164, 5.48, 8.962], [3.164, 9.134, 7.189], [-1.582, 6.394, 7.189], [0.0, 9.134, 7.189], [4.746, 6.394, 7.189], [0.0, 3.654, 7.189], [1.582, 6.394, 7.189], [1.582, 11.874, 7.189], [-3.164, 9.134, 7.189], [3.164, 3.654, 7.189], [-1.583, 4.566, 7.189], [-0.001, 7.306, 7.189], [1.581, 10.047, 7.189], [-0.001, 1.826, 7.189], [1.581, 4.566, 7.189], [3.163, 7.307, 7.189], [-3.165, 7.307, 7.189], [-1.583, 10.047, 7.189], [4.745, 4.566, 7.189], [3.164, 10.96, 5.5], [-1.582, 8.22, 5.5], [-0.0, 10.96, 5.5], [4.746, 8.22, 5.5], [-0.0, 5.48, 5.5], [1.582, 8.22, 5.5], [6.328, 5.48, 5.5], [1.582, 2.74, 5.5], [3.164, 5.48, 5.5], [4.319, 10.605, 16.536], [4.772, 13.872, 16.126], [1.928, 16.676, 16.562], [7.634, 15.503, 16.602], [4.908, 17.523, 16.584], [2.53, 19.899, 16.548], [1.521, 13.459, 16.202], [5.316, 21.117, 16.579], [2.084, 12.005, 19.171], [2.474, 15.383, 19.289], [-0.224, 17.77, 19.419], [5.516, 16.312, 19.285], [2.775, 18.757, 19.402], [4.961, 13.074, 19.113], [5.838, 19.701, 19.283], [3.23, 22.046, 19.18], [2.62, 10.2, 21.963], [3.015, 13.625, 21.963], [0.444, 16.022, 21.963], [5.981, 14.652, 21.963], [3.411, 17.05, 21.963], [0.84, 19.448, 21.963], [6.377, 18.078, 21.963], [3.806, 20.475, 21.963], [3.67, 11.873, 24.662], [4.065, 15.298, 24.662], [1.494, 17.695, 24.662], [7.031, 16.325, 24.662], [4.461, 18.723, 24.662], [1.89, 21.12, 24.662], [1.099, 14.27, 24.662], [4.856, 22.148, 24.662]]}, "work_of_adhesion_is_capped": "The calculated work to part is larger than the metal's own work of cohesion, so the work of adhesion is the latter. The work to part is the interface's, and a margin of under about 0.1 J/m² doesn't settle which would break first.", "run_times": ["search of a film's placings with PET-MAD (113 atoms): 58 s on 16 vCPUs (Intel Xeon).", "r²SCAN+rVV10 relaxation of a slab, 5 runs (32 to 113 atoms): 29 to 189 s each on 16 vCPUs (AMD EPYC, Intel Xeon)."]}